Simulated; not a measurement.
{"film": "amorphous Si₂N₂O", "gas": "H₂", "method": "Plane-wave PAW DFT in VASP 6.6.1, at Γ, in fixed periodic cells with one neutral molecule or atom of the gas. The learned potential PET-MAD-S 1.6, with D3, proposed the sites and paths, and chose the optimiser's steps. Any structure here was then relaxed on r²SCAN+rVV10's own forces, with a cutoff of 400 eV and VASP's standard PAW datasets for most non-metals. Those settings also gave the vibrations, and leave multiple bonds such as N₂'s about 1% too long. Energies are single points at those structures, with more accurate datasets and a cutoff of 600 eV, in r²SCAN+rVV10, rev-vdW-DF2, PBE0-D3(BJ) and r²SCAN. The last lacks long-range dispersion, and any of them may prefer another site or path than the first's. Spin is assumed to be absent. Energies have no zero-point or thermal term, unless they say so.", "cells": "The film is modelled by 6 periodic cells, with no surface, which were chosen from 32 for a low energy, a wide gap and few dangling bonds. First the learned potential PET-MAD-S 1.6 quenched 1 from the melt at a median of about 60 K/ps, with springs to keep hot anions from pairing; learned NEP potentials quenched 5 from the melt at a median of about 4 K/ps and a chosen density, with springs against gas molecules, and the learned PET-MAD-S 1.6 annealed those. r²SCAN, in an earlier build of our DFT code, then aged each by keeping whichever of over 100 local disturbances lowered it, and r²SCAN+rVV10 relaxed it to zero stress. This case tried 5 of them, with their atoms relaxed again in VASP.", "check_against_measurements": "This case has no verdict of its own. r²SCAN+rVV10's medians, with zero-point energy, were compared with measurements by marks that were set beforehand. Plain, melt-quenched amorphous SiO₂ passes, against silica glass. For He, Ne, H₂, O₂, Ar and N₂ the barriers to diffusion are off by 0.11 eV (14%) on average, and the permeabilities, at 200 to 1,000 °C, by a factor of 5. With Kr too, the permeabilities' activation energies are off by 0.16 eV (19%). Ar's barriers are too high, and O₂'s and N₂'s too low. SiO₂ of ordinary density that was built by bond switching is too open: its permeabilities are about 30 times too high, and their activation energies just miss their mark of 25%. A looser set of four barriers to diffusion, whose real films may differ from these cells, is off by 44%, and misses its mark of 35%. He's in amorphous ZrSiO₄ is within 1%, and water's is too low by under 10% in SiO₂ and by about a quarter in porous SiCOH, but H₂'s in hydrogenated carbon is six times too high. Against membranes that probably have pores or defects, with no mark, the activation energies of He and H₂ in SiC:H are six to eight times too high, and in the most methylated SiCOH, He's is about 20% too high and CO₂'s a third of the measured one. So a deposited film may pass a gas far more easily than these cells do.", "known_errors": "These are of the barrier to permeation in r²SCAN+rVV10, with percentages of the values' mean size. A case's cells scatter by 0.42 eV (37%) on average, as a standard deviation, so a median of five is itself rough. In cells of 22 films, nearly all of light elements, eight k-points or single points in a second code (our DFT code) each moved it by under 0.01 eV (under 1%) on average. Relaxing at the final settings moved it by 0.02 eV (1%), mostly through one cell that fell by a fifth. In the learned potential, eight copies of the cell with one molecule lowered it by 0.04 eV (3%) on average, and by up to 0.12 eV, in the 20 that converged. A harder search from another seed gave the same value, to 0.03 eV, in 24 of 28 cells, a lower one in two, a higher one in one, and no path in one. ", "film_alone": {"atoms_in_a_cell": {"N": 44, "O": 22, "Si": 44}, "density_g_per_cm3": 2.83, "median_gap_at_Γ_eV": {"r²SCAN+rVV10": 3.74, "rev-vdW-DF2": 3.25, "PBE0-D3(BJ)": 5.47, "r²SCAN": 3.81}}, "definitions": "A cell's path is the lowest that was found on which the gas can go on without end, in any one direction, through the periodic film. A window is a narrow place between two voids, and a top is a maximum of the energy along a path. The barrier to permeation is the highest top's energy minus the free gas's, and is negative where the whole path lies below that. The barrier to diffusion is that top's energy minus the cell's lowest site's, for a gas that has come to equilibrium among the sites. The gas has to stay whole, with no new covalent bond, though it may bind to a metal's ion, and H₂O, NH₃, HF and H₂ to any cation. Nothing here includes pinholes, cracks, grain boundaries, pores wider than a cell or transport after a reaction, any of which can carry far more in a real film. The potential searched the windows, dropping any hop in which the gas reacts, and it alone shows that a path joins up. DFT converged those of its tops that could be the highest, and their rivals, and then relaxed to both sides of the highest. A ring is a loop of the film's bonds at that top. The gas is followed in straight lines from the top to the minima on both sides, and may cross the smallest ring well before or after the top, which counts only if that ring is still whole. A larger ring is also named if one was found around the gas at the top. A top's lowest vibration is taken for the one along the path, and is left out. The gas's vibrations are harmonic, with the film held. One whose force constant is negative or under 0.05 eV/Å² is listed as soft, and is raised to that wherever it's used. The film's strain energy is that of its atoms as they stand, with the gas taken away, minus the relaxed film's. Two of the film's atoms count as bonded up to 0.33 Å beyond their covalent radii's sum, but not a metal to a metal, Si or Ge, nor two cations that only share an edge. A bond is listed as broken or made only if their distance also changes by more than 0.5 Å.", "cells_with_a_value": 5, "median_barrier_to_permeation_eV": {"r²SCAN+rVV10": 1.17, "rev-vdW-DF2": 1.19, "PBE0-D3(BJ)": 1.06, "r²SCAN": 1.29}, "methods_with_dispersion_agree_on_that": {"on_the_sign": true, "spread_eV": 0.13, "as_a_percent_of_r²SCAN+rVV10's": 11}, "median_barrier_to_diffusion_eV": {"r²SCAN+rVV10": 1.25, "rev-vdW-DF2": 1.29, "PBE0-D3(BJ)": 1.18, "r²SCAN": 1.24}, "r²SCAN+rVV10's_medians_with_the_gas's_zero-point_energy_eV": {"permeation": 1.36, "diffusion": 1.37}, "rough_permeability": {"about": "By transition-state theory at each cell's highest top alone: (kT/h) × (q_top/q_gas) × exp(−E/kT) × L²/(3V) ÷ RT. E is the barrier to permeation with no zero-point energy, L the path's repeat and V the cell's volume. q_top is the partition function of the gas's vibrations there, less the lowest, and q_gas the free ideal gas's in a unit volume, both from the bottoms of their wells. Every method takes r²SCAN+rVV10's vibrations. For a dilute gas, the flux through a film is this times the difference in pressure, divided by the thickness. It leaves out other paths and tops, tunnelling, the film's own motion and any change in the film on heating. It's therefore uncertain by a power of ten at best, and by many where the barrier is high, the film is cold or the cells differ.", "median_log10_of_mol_per_m_s_Pa": {"25 °C": {"r²SCAN+rVV10": -35.4, "rev-vdW-DF2": -35.6, "PBE0-D3(BJ)": -33.5, "r²SCAN": -37.3}, "200 °C": {"r²SCAN+rVV10": -27.3, "rev-vdW-DF2": -27.4, "PBE0-D3(BJ)": -26.1, "r²SCAN": -28.5}, "400 °C": {"r²SCAN+rVV10": -23.2, "rev-vdW-DF2": -23.2, "PBE0-D3(BJ)": -22.4, "r²SCAN": -24.0}, "900 °C": {"r²SCAN+rVV10": -19.0, "rev-vdW-DF2": -19.0, "PBE0-D3(BJ)": -18.6, "r²SCAN": -19.5}}, "r²SCAN+rVV10's_in_each_cell": {"25 °C": [-44.3, -35.0, -48.6, -35.4, -33.7], "200 °C": [-33.0, -27.1, -35.6, -27.3, -26.2], "400 °C": [-27.3, -23.1, -29.0, -23.2, -22.5], "900 °C": [-21.4, -19.0, -22.3, -18.9, -18.6]}}, "by_cell": {"cell 1": {"search": "The potential tried 72 windows and relaxed 36 hops among 24 sites, in 24,729 force calls. The path repeats after 10.8 Å. DFT was run at 1 of its 6 tops, and at 2 of rival paths.", "highest_top": {"energy_above_the_free_gas_eV": {"r²SCAN+rVV10": 1.67, "rev-vdW-DF2": 1.72, "PBE0-D3(BJ)": 1.5, "r²SCAN": 1.77}, "r²SCAN+rVV10": {"it_is": "a converged saddle", "zero-point_energy_above_the_free_gas's_eV": 0.19, "gas's_wavenumbers_per_cm": [520, 710, 770, 1150, 4350], "gas's_bonds_Å": [0.74], "nearest_contacts_Å": "H···N 1.93, H···O 1.96, H···N 2.13, H···Si 2.26, H···Si 2.45, H···N 2.49", "gas's_Bader_charge": -0.03, "from_its_centre_to_the_untouched_film's_nearest_atom_Å": 1.87, "film's_largest_move_Å": "N 0.31", "film's_strain_energy_eV": 0.42, "film's_bonds_changed": "none", "gas's_atoms_from_its_centre_Å": "H 0.16 -0.22 -0.25; H -0.16 0.22 0.25", "film's_atoms_within_4_Å_of_that_centre": "N 1.83 0.24 -1.12; O -0.35 -0.39 2.11; N -2.18 -0.42 -0.01; Si -1.57 0.54 -1.48; N -0.30 1.67 -1.80; Si 1.23 1.90 -1.05; Si -1.79 -1.01 1.61; O 1.29 2.36 0.54; Si 1.00 -1.31 2.25; Si 2.81 -0.17 0.26; N 1.19 -2.60 1.07; O -1.51 -0.60 -2.67; N 2.43 -0.50 1.92; Si 1.71 -0.73 -2.65; N -1.53 -2.70 1.64; Si -3.51 0.61 -0.02; N -2.94 1.64 -1.31; O 1.78 -2.31 -2.26; N 3.61 1.34 0.60; Si 2.66 2.52 1.45; Si -0.13 -3.70 1.39; N 3.63 -1.61 -0.25"}}, "barrier_to_diffusion_eV": {"r²SCAN+rVV10": 1.79, "rev-vdW-DF2": 1.83, "PBE0-D3(BJ)": 1.65, "r²SCAN": 1.76}, "the_step_across_that_top_in_r²SCAN+rVV10": {"gas's_move_Å": 6.3, "film's_largest_move_Å": 0.1, "smallest_ring_found_that_the_gas_passes_through": "Si₅N₄O", "top_above_the_minima_on_its_two_sides,_at_the_relaxations'_settings_eV": [1.57, 1.8]}}, "cell 2": {"search": "The potential tried 71 windows and relaxed 14 hops among 22 sites, in 15,521 force calls. The path repeats after 10.7 Å. DFT was run at 2 of its 4 tops, and at 2 of rival paths.", "highest_top": {"energy_above_the_free_gas_eV": {"r²SCAN+rVV10": 1.13, "rev-vdW-DF2": 1.1, "PBE0-D3(BJ)": 1.04, "r²SCAN": 1.25}, "r²SCAN+rVV10": {"it_is": "a converged saddle", "zero-point_energy_above_the_free_gas's_eV": 0.18, "gas's_wavenumbers_per_cm": [540, 690, 750, 1030, 4380], "gas's_bonds_Å": [0.74], "nearest_contacts_Å": "H···O 2.21, H···Si 2.25, H···N 2.28, H···O 2.34, H···N 2.34, H···N 2.34", "gas's_Bader_charge": -0.03, "from_its_centre_to_the_untouched_film's_nearest_atom_Å": 2.09, "film's_largest_move_Å": "N 0.20", "film's_strain_energy_eV": 0.18, "film's_bonds_changed": "none", "gas's_atoms_from_its_centre_Å": "H -0.15 0.15 0.30; H 0.15 -0.15 -0.30", "film's_atoms_within_4_Å_of_that_centre": "Si -0.42 -1.92 1.17; N 0.79 2.12 -0.35; N -1.51 -1.80 -0.24; N 1.29 -1.79 0.91; Si -2.32 -0.27 -0.73; O -0.33 -0.76 2.31; N -1.78 1.39 -1.08; O 1.70 0.15 -2.03; Si -0.88 2.53 -0.19; Si 1.77 1.78 0.97; Si 1.44 -0.72 2.38; N 1.40 1.14 2.44; Si 1.88 1.72 -1.69; O 2.93 0.88 0.30; O -1.31 2.60 1.41; Si 2.28 -2.51 -0.23; O -3.36 -0.23 0.50; N 1.61 -2.59 -1.86; Si 2.14 -1.23 -2.76; N -2.84 -0.28 -2.41; Si -2.20 1.34 -2.79; O -0.62 -3.33 2.00; Si -1.80 -3.34 -1.02"}}, "barrier_to_diffusion_eV": {"r²SCAN+rVV10": 1.13, "rev-vdW-DF2": 1.08, "PBE0-D3(BJ)": 1.08, "r²SCAN": 1.13}, "the_step_across_that_top_in_r²SCAN+rVV10": {"gas's_move_Å": 4.0, "film's_largest_move_Å": 0.3, "smallest_ring_found_that_the_gas_passes_through": "Si₅N₅", "top_above_the_minima_on_its_two_sides,_at_the_relaxations'_settings_eV": [0.24, 0.93]}}, "cell 3": {"search": "The potential tried 72 windows and relaxed 37 hops among 27 sites, in 28,057 force calls. The path repeats after 15.5 Å. DFT was run at 2 of its 5 tops, and at 0 of rival paths.", "highest_top": {"energy_above_the_free_gas_eV": {"r²SCAN+rVV10": 1.93, "rev-vdW-DF2": 1.93, "PBE0-D3(BJ)": 1.8, "r²SCAN": 2.04}, "r²SCAN+rVV10": {"it_is": "a converged saddle", "zero-point_energy_above_the_free_gas's_eV": 0.21, "gas's_wavenumbers_per_cm": [510, 770, 960, 1210, 4330], "gas's_bonds_Å": [0.741], "nearest_contacts_Å": "H···O 1.89, H···N 2.09, H···Si 2.10, H···N 2.13, H···O 2.18, H···Si 2.20", "gas's_Bader_charge": -0.03, "from_its_centre_to_the_untouched_film's_nearest_atom_Å": 1.5, "film's_largest_move_Å": "O 0.56", "film's_strain_energy_eV": 0.6, "film's_bonds_changed": "none", "gas's_atoms_from_its_centre_Å": "H 0.35 -0.08 0.11; H -0.35 0.08 -0.11", "film's_atoms_within_4_Å_of_that_centre": "O -0.42 -0.18 -1.98; Si -0.11 0.04 2.15; N 0.72 1.48 1.51; Si 1.12 0.42 -1.89; N 0.45 -1.58 1.55; O -1.71 0.25 1.59; O 1.24 1.82 -1.06; Si 0.49 2.60 0.19; Si -0.15 -2.68 0.34; N -1.47 -2.27 -0.66; Si -1.24 -1.55 -2.23; N 2.62 -0.50 -1.60; N 1.04 -2.87 -0.96; N -0.97 3.23 -0.57; Si 2.59 -2.07 -0.88; O 2.96 -1.71 0.67; Si 2.01 -2.24 1.87; N -3.66 -0.62 -0.43; Si -3.06 -2.18 -0.10; N 0.04 0.10 3.76; N 1.25 0.64 -3.52; Si -2.84 1.17 2.34; Si 1.47 2.70 2.45"}}, "barrier_to_diffusion_eV": {"r²SCAN+rVV10": 2.0, "rev-vdW-DF2": 1.98, "PBE0-D3(BJ)": 1.92, "r²SCAN": 1.99}, "the_step_across_that_top_in_r²SCAN+rVV10": {"gas's_move_Å": 3.6, "film's_largest_move_Å": 0.2, "smallest_ring_found_that_the_gas_passes_through": "Si₅N₃O₂", "top_above_the_minima_on_its_two_sides,_at_the_relaxations'_settings_eV": [0.59, 1.32]}}, "cell 4": {"search": "The potential tried 73 windows and relaxed 50 hops among 23 sites, in 27,515 force calls. The path repeats after 15.2 Å. DFT was run at 4 of its 15 tops, and at 2 of rival paths.", "highest_top": {"energy_above_the_free_gas_eV": {"r²SCAN+rVV10": 1.17, "rev-vdW-DF2": 1.19, "PBE0-D3(BJ)": 1.06, "r²SCAN": 1.29}, "r²SCAN+rVV10": {"it_is": "a converged saddle", "zero-point_energy_above_the_free_gas's_eV": 0.18, "gas's_wavenumbers_per_cm": [470, 780, 900, 1020, 4190], "gas's_bonds_Å": [0.753], "nearest_contacts_Å": "H···O 1.99, H···Si 2.00, H···N 2.01, H···N 2.14, H···N 2.19, H···Si 2.38", "gas's_Bader_charge": -0.03, "from_its_centre_to_the_untouched_film's_nearest_atom_Å": 1.96, "film's_largest_move_Å": "N 0.23", "film's_strain_energy_eV": 0.25, "film's_bonds_changed": "none", "gas's_atoms_from_its_centre_Å": "H 0.19 0.14 -0.29; H -0.19 -0.14 0.29", "film's_atoms_within_4_Å_of_that_centre": "Si -1.61 0.89 -0.76; O 1.27 -1.30 0.99; N -2.18 -0.11 0.57; N -0.32 1.66 -1.70; N 2.27 0.75 -0.64; Si 2.29 -0.04 0.92; Si 1.24 2.08 -1.18; N -1.75 -0.24 -2.08; O 1.23 2.90 0.21; N 1.94 0.97 2.31; O 2.08 -1.57 -1.84; O -2.22 2.32 -0.17; Si -0.73 0.70 -3.12; N -1.27 1.47 2.66; Si -2.53 0.40 2.15; Si -2.97 -1.59 0.18; Si 0.44 1.80 2.84; Si 2.94 -0.21 -1.90; Si 1.95 -2.68 1.58; N -2.42 -2.57 -1.11; N 0.29 -3.54 -1.24; Si -2.37 -1.73 -2.60; N 0.55 0.06 -3.90; Si 1.98 -3.13 -1.36; N 0.46 -3.52 1.84"}}, "barrier_to_diffusion_eV": {"r²SCAN+rVV10": 1.14, "rev-vdW-DF2": 1.1, "PBE0-D3(BJ)": 1.08, "r²SCAN": 1.14}, "the_step_across_that_top_in_r²SCAN+rVV10": {"gas's_move_Å": 2.6, "film's_largest_move_Å": 0.2, "smallest_ring_found_that_the_gas_passes_through": "Si₇N₅O₂", "top_above_the_minima_on_its_two_sides,_at_the_relaxations'_settings_eV": [0.47, 0.54]}}, "cell 5": {"search": "The potential tried 71 windows and relaxed 16 hops among 21 sites, in 14,647 force calls. The path repeats after 10.6 Å. DFT was run at 2 of its 4 tops, and at 0 of rival paths.", "highest_top": {"energy_above_the_free_gas_eV": {"r²SCAN+rVV10": 1.06, "rev-vdW-DF2": 1.09, "PBE0-D3(BJ)": 0.98, "r²SCAN": 1.17}, "r²SCAN+rVV10": {"it_is": "a converged saddle", "zero-point_energy_above_the_free_gas's_eV": 0.18, "gas's_wavenumbers_per_cm": [470, 570, 650, 1070, 4500], "gas's_bonds_Å": [0.734], "nearest_contacts_Å": "H···O 2.13, H···N 2.17, H···O 2.18, H···O 2.20, H···Si 2.35, H···O 2.39", "gas's_Bader_charge": -0.01, "from_its_centre_to_the_untouched_film's_nearest_atom_Å": 1.97, "film's_largest_move_Å": "O 0.24", "film's_strain_energy_eV": 0.23, "film's_bonds_changed": "none", "gas's_atoms_from_its_centre_Å": "H -0.29 0.03 -0.23; H 0.29 -0.03 0.23", "film's_atoms_within_4_Å_of_that_centre": "O 0.45 -2.10 -0.51; N 0.38 2.10 0.57; O -2.11 -1.05 -0.39; Si -1.03 -2.16 0.18; O 2.42 -0.41 -0.08; O -1.99 1.31 0.87; Si -0.75 1.75 1.79; Si 2.00 -1.77 -0.90; Si -2.98 0.16 0.28; Si -0.23 3.07 -0.65; N -0.25 0.78 3.14; N -1.51 -2.33 1.90; O -1.43 2.63 -1.65; Si 1.93 2.61 1.07; N 2.94 2.15 -0.22; O 2.23 1.76 2.43; Si 3.70 0.60 -0.12; N 2.38 -1.46 -2.57; O 1.09 3.44 -1.53; N 2.05 1.45 -3.03"}}, "barrier_to_diffusion_eV": {"r²SCAN+rVV10": 1.25, "rev-vdW-DF2": 1.29, "PBE0-D3(BJ)": 1.18, "r²SCAN": 1.24}, "the_step_across_that_top_in_r²SCAN+rVV10": {"gas's_move_Å": 5.7, "film's_largest_move_Å": 0.1, "smallest_ring_found_that_the_gas_passes_through": "Si₆N₂O₄", "top_above_the_minima_on_its_two_sides,_at_the_relaxations'_settings_eV": [1.25, 0.71]}}}, "run_times": ["r²SCAN+rVV10 relaxation and vibrations of the free gas, in VASP (2 atoms): 198 s on 16 vCPUs (AMD EPYC).", "single points in r²SCAN+rVV10, then rev-vdW-DF2, then r²SCAN, then PBE0-D3(BJ), in VASP, 16 runs (2 to 112 atoms): 162 to 1,944 s each on 16 vCPUs (AMD EPYC, Intel Xeon).", "r²SCAN+rVV10 relaxation of the film alone, in VASP, 6 runs (110 atoms): 142 to 251 s each on 16 vCPUs (AMD EPYC, Intel Xeon).", "the search for sites and paths with the learned potential PET-MAD-S 1.6, 5 runs (112 atoms): 2,675 to 6,043 s each on 16 vCPUs (AMD EPYC).", "r²SCAN+rVV10 relaxation of the gas at a site, in VASP, 18 runs (112 atoms): 103 to 494 s each on 16 vCPUs (AMD EPYC, Intel Xeon).", "r²SCAN+rVV10 search for the saddle at a top, in VASP, 17 runs (112 atoms): 199 to 484 s each on 16 vCPUs (AMD EPYC, Intel Xeon).", "r²SCAN+rVV10 relaxations from both sides of the highest top, in VASP, 5 runs (112 atoms): 724 to 2,631 s each on 16 vCPUs (AMD EPYC, Intel Xeon).", "single points in r²SCAN+rVV10, in VASP, 10 runs (110 atoms): 170 to 475 s each on 16 vCPUs (AMD EPYC).", "r²SCAN+rVV10 vibrations of the gas in the held film, in VASP, 10 runs (112 atoms): 406 to 907 s each on 16 vCPUs (AMD EPYC, Intel Xeon)."]}